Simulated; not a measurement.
{"formula": "C16H30N4O2S2", "space_group": "P-1", "property": "Bader charges", "method": {"name": "r²SCAN+rVV10, with Bader's analysis of the density", "program": "our DFT code", "known_error": "In our tests on over 100 crystals, our DFT code's and VASP's mean charges of an element differed by 0.01 e in the median, and by about 0.3 e at most, in perchlorates, where our DFT code's match a calculation with all the electrons."}, "notes": ["Sites are numbered by element in the order of the structure's list, and are given only where an element's atoms differ by 0.05 e or more.", "A Bader charge is not an oxidation state: in a salt it's usually smaller, and in an alloy it also counts how the atoms share the space.", "Our own script averages the atoms' charges, and gives any maximum of the density on a bond between two like atoms of a non-metal or metalloid to those atoms.", "The remaining notes are on the crystal's structure and ground state.", "In a crystal of molecules, the gap in r²SCAN+rVV10 was typically 35 to 45% narrower than by G₀W₀ in our tests."], "values": {"mean_charges_e": {"C": 0.35, "H": 0.06, "O": -1.26, "N": -1.28, "S": 0.03}, "charges_of_unlike_sites_e": {"C1": 0.04, "C2": 1.51, "C3": 0.67, "C4": -0.02, "C5": -0.02, "C6": 0.35, "C7": -0.03, "C8": 0.33, "H1": 0.01, "H2": 0.01, "H3": 0.01, "H4": 0.04, "H5": 0.07, "H6": 0.06, "H7": 0.04, "H8": 0.0, "H9": 0.01, "H10": 0.05, "H11": 0.05, "H12": 0.04, "H13": 0.51, "H14": 0.04, "H15": 0.03, "N1": -1.31, "N2": -1.24}, "mean_basin_volumes_Å3": {"C": 8.2, "H": 6.2, "O": 15.9, "N": 11.4, "S": 30.7}}, "structure": {"cell": {"a": 4.8, "b": 6.289, "c": 15.396, "alpha": 86.06, "beta": 86.8, "gamma": 81.42}, "sites": [["C", "2i", 0.0224, 0.3898, 0.4809], ["C", "2i", 0.0704, 0.1582, 0.6213], ["C", "2i", 0.1671, 0.066, 0.777], ["C", "2i", 0.2145, 0.6548, 0.935], ["C", "2i", 0.2117, 0.2206, 0.5349], ["C", "2i", 0.3366, 0.8605, 0.909], ["C", "2i", 0.3987, 0.6161, 0.7123], ["C", "2i", 0.4521, 0.2406, 0.2361], ["H", "2i", 0.0021, 0.6654, 0.9116], ["H", "2i", 0.1157, 0.4021, 0.4146], ["H", "2i", 0.1817, 0.6649, 0.524], ["H", "2i", 0.2018, 0.632, 1.0058], ["H", "2i", 0.2103, 0.9977, 0.9386], ["H", "2i", 0.2575, 0.073, 0.4994], ["H", "2i", 0.2558, 0.5312, 0.7548], ["H", "2i", 0.2767, 0.7097, 0.6615], ["H", "2i", 0.3421, 0.5129, 0.9087], ["H", "2i", 0.3185, 0.3395, 0.1894], ["H", "2i", 0.3136, 0.1506, 0.2781], ["H", "2i", 0.4136, 0.2732, 0.5452], ["H", "2i", 0.4543, 0.1223, 0.6751], ["H", "2i", 0.4458, 0.505, 0.3177], ["H", "2i", 0.4471, 0.1512, 0.0702], ["O", "2i", 0.181, 0.8618, 0.3736], ["N", "2i", 0.2446, 0.1166, 0.6891], ["N", "2i", 0.3475, 0.9087, 0.8148], ["S", "2i", 0.1147, 0.7965, 0.1734]], "relaxed_in": "r²SCAN+rVV10", "starting_structure": "a measured one from the Crystallography Open Database"}, "ground_state": {"method": "r²SCAN+rVV10", "program": "our DFT code", "energy_above_hull_meV_per_atom": 122, "magnetic_order": "none"}, "run_times": {"this_property": ["Our DFT code, r²SCAN+rVV10 single point with Bader charges (54 atoms, 96 k-points): 21 s on 16 vCPUs (AMD EPYC)."]}}